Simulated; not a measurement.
{"formula": "Sr2YGeSe5", "space_group": "Cmc2_1", "property": "relaxed structure and formation energy", "method": {"name": "r²SCAN+rVV10", "program": "dft"}, "notes": ["A learned potential took the relaxation's first steps, and DFT finished it. No distortion of lower symmetry was looked for, except any that an order of spins or orbitals brings, so the crystal may be unstable against one.", "The hull is built from a list of measured and predicted phases of these elements, in the same method. Most of those were relaxed by a learned potential and then loosely by DFT, which in a few left the potential's cell as it was.", "In our tests the cohesive energies of 22 transition metals missed by 0.4 eV per atom on average, and a compound carries its elements' errors in proportion.", "The states at the Fermi level are averaged over about 0.1 eV.", "A label such as Sr1 counts that element's sites, in the structure's order.", "Our list of phases has no other structure of this formula, so none was compared."], "values": {"formation_energy_eV_per_atom": -1.735, "energy_above_hull_meV_per_atom": 44, "cohesive_energy_eV_per_atom": 4.6, "band_gap_eV": 0.0, "states_at_fermi_level_per_eV_per_atom": 0.04, "unenhanced_sommerfeld_coefficient_mJ_per_K2_per_mol_of_atoms": 0.11, "density_g_per_cm3": 4.97, "volume_Å3_per_atom": 27.16, "magnetic_order": "none", "dimensions_of_bonding": 3, "is_polar": true, "nearest_neighbours_Å": {"Ge–Se": 2.38, "Y–Se": 2.74, "Sr–Se": 3.13}, "neighbours": {"Sr1": "8 Se at 3.13 to 3.48 Å", "Sr2": "9 Se at 3.14 to 3.98 Å", "Y": "6 Se at 2.74 to 2.98 Å [YSe₆ octahedron, angles 82 to 100°]", "Ge": "4 Se (1 at 2.38, 2 at 2.45 and 1 at 2.51 Å) [GeSe₄, with angles of 94, 104, 111 and 126°]", "Se1": "2 Ge at 2.45 Å (126° apart), 1 Y at 2.98 Å and 3 Sr (1 at 3.48, 1 at 3.88 and 1 at 3.98 Å)", "Se2": "2 Y at 2.85 Å (100° apart) and 3 Sr (1 at 3.22 and 2 at 3.24 Å)", "Se3": "1 Ge at 2.51 Å, 2 Y at 2.96 Å and 3 Sr (2 at 3.37 and 1 at 3.53 Å)", "Se4": "1 Y at 2.74 Å and 4 Sr (2 at 3.13 and 2 at 3.14 Å)", "Se5": "1 Ge at 2.38 Å and 4 Sr (2 at 3.18 and 2 at 3.23 Å)"}, "shortest_distances_of_other_pairs_Å": {"Y–Ge": 3.66}, "lowest_mixture_of_other_formulas": [{"formula": "Sr2Ge2Se5", "space_group": "P2_1/c", "share_of_atoms": 0.5, "formation_energy_eV_per_atom": -1.252, "structure_is_from": "the Materials Project"}, {"formula": "SrY2Se4", "space_group": "Pnma", "share_of_atoms": 0.389, "formation_energy_eV_per_atom": -2.282, "structure_is_from": "the Materials Project"}, {"formula": "SrSe", "space_group": "Fm-3m", "share_of_atoms": 0.111, "formation_energy_eV_per_atom": -2.388, "structure_is_from": "the Materials Project"}], "energy_above_that_mixture_meV_per_atom": 44}, "structure": {"cell": {"a": 4.358, "b": 18.088, "c": 12.403}, "sites": [["Sr", "4a", 0, 0.118, 0], ["Sr", "4a", 0, 0.1225, 0.3576], ["Y", "4a", 0, 0.2065, 0.6585], ["Ge", "4a", 0, 0.4452, 0.2445], ["Se", "4a", 0, 0.042, 0.6565], ["Se", "4a", 0, 0.2959, 0.0101], ["Se", "4a", 0, 0.3157, 0.3169], ["Se", "4a", 0, 0.3577, 0.6773], ["Se", "4a", 0, 0.4984, 0.918]], "relaxed_in": "r²SCAN+rVV10", "before_relaxation": {"source": "a calculated one from the Alexandria database", "space_group": "Cmc2_1", "cell": {"a": 4.338, "b": 18.539, "c": 12.587}, "sites": [["Sr", "4a", 0, 0.1174, 0], ["Sr", "4a", 0, 0.1229, 0.3611], ["Y", "4a", 0, 0.2089, 0.6571], ["Ge", "4a", 0, 0.4439, 0.2391], ["Se", "4a", 0, 0.0465, 0.6409], ["Se", "4a", 0, 0.292, 0.0079], ["Se", "4a", 0, 0.3168, 0.3137], ["Se", "4a", 0, 0.3579, 0.6781], ["Se", "4a", 0, 0.4992, 0.9136]]}}, "notes_on_the_results": {"notes": ["Through its 8 Se, Sr1 shares faces with 4 Sr, edges with 2 Sr, 3 Y and 2 Ge, and corners with 4 Sr, 3 Y and 2 Ge. Through its 9 Se, Sr2 shares faces with 4 Sr and 1 Y, edges with 2 Sr, 2 Y and 2 Ge, and corners with 6 Sr, 3 Y and 3 Ge. Through its 6 Se, Y shares a face with 1 Sr, edges with 5 Sr, 2 Y and 2 Ge, and corners with 6 Sr. Through its 4 Se, Ge shares edges with 4 Sr and 2 Y, and corners with 5 Sr and 2 Ge (Ge–Se–Ge 126°).", "The formation energy is relative to fcc Sr (ferromagnetic in r²SCAN+rVV10, unlike the real metal; the moments lower that metal by about 8 meV per Sr atom), hcp Y (ferromagnetic in r²SCAN+rVV10, unlike the real metal; the moments lower that metal by about 40 meV per Y atom), diamond Ge and trigonal Se.", "No lower state came from starting with parallel spins."], "on_the_method": {"known_error": "On compounds with a large volume per atom in our tests, it missed measured formation enthalpies by 0.06 eV per atom and volumes by 1.7% on average. Its competing phases and elements may have used any of our builds. Put on one zero, their energies agreed within 0.13 meV per atom in nine of ten, but about one magnetic run in fifty ended in another state."}}, "run_times": {"relaxation_and_ground_state": ["The learned potential PET-MAD, first guess at the structure, which DFT may not use (18 atoms): 11 s on 4 vCPUs (Intel Xeon).", "r²SCAN+rVV10 single point (18 atoms, 20 k-points, spin-polarised): 45 s on 4 vCPUs (Intel Xeon).", "r²SCAN+rVV10 single point, 4 runs (18 atoms): from 11 s to 39 s (both of those: 80 k-points, spin-polarised, light settings) on 16 vCPUs, summing to 87 s.", "r²SCAN+rVV10 relaxation (18 atoms, 80 k-points, 8 steps): 52 s on 16 vCPUs (Intel Xeon).", "r²SCAN+rVV10 single point with band energies (18 atoms, 120 k-points, bands at 118 k-points): 1.8 min on 16 vCPUs (Intel Xeon).", "Together these used 70 vCPU-minutes."]}}